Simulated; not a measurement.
{"formula": "Cs3Sr2Br2Cl5", "space_group": "I4/mmm", "property": "Bader charges", "method": {"name": "r²SCAN+rVV10, with Bader's analysis of the density", "program": "our DFT code", "known_error": "In our tests on over 100 crystals, our DFT code's and VASP's mean charges of an element differed by 0.01 e in the median, and by about 0.3 e at most, in perchlorates, where our DFT code's match a calculation with all the electrons."}, "notes": ["A Bader charge is not an oxidation state: in a salt it's usually smaller, and in an alloy it also counts how the atoms share the space.", "Our own script averages the atoms' charges, and gives any maximum of the density on a bond between two like atoms of a non-metal or metalloid to those atoms.", "The remaining notes are on the crystal's structure and ground state.", "The gap of a halide in r²SCAN+rVV10 is typically 25 to 35% too narrow, by our tests."], "structure": {"cell": {"a": 5.602, "c": 29.102}, "sites": [["Cs", "2a", 0, 0, 0], ["Cs", "4e", 0, 0, 0.1788], ["Sr", "4e", 0, 0, 0.4027], ["Br", "4e", 0, 0, 0.3002], ["Cl", "2b", 0, 0, 0.5], ["Cl", "8g", 0, 0.5, 0.0931]], "relaxed_in": "r²SCAN+rVV10", "starting_structure": "a calculated one from the Alexandria database"}, "values": {"mean_charges_e": {"Cs": 0.88, "Sr": 1.6, "Br": -0.83, "Cl": -0.83}, "mean_basin_volumes_Å3": {"Cs": 41.8, "Sr": 17.8, "Br": 49.5, "Cl": 36.3}}, "ground_state": {"method": "r²SCAN+rVV10", "program": "our DFT code", "energy_above_hull_meV_per_atom": 34, "magnetic_order": "none"}, "notes_on_the_results": {"notes": ["The basins leave out 3% of the cell, where the density is under 0.001 electrons per bohr³."]}, "run_times": {"this_property": ["Our DFT code, r²SCAN+rVV10 single point with Bader charges (12 atoms, 100 k-points): 48 s on 4 vCPUs (Intel Xeon)."]}}